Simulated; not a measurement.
{"material": "amorphous Si₁O₀.₄₄N₁.₀₄ on SiGe₃", "family": "amorphous insulators on silicon, germanium and other cubic channels", "design": {"channel": "SiGe3", "host": "Si", "guest": null, "share": 0.5, "nitrogen": 0.7}, "what": "one periodic stack of amorphous Si₁O₀.₄₄N₁.₀₄ and SiGe₃(001), with two interfaces", "formula": "Ge64N74O31Si87", "method": "A stack is periodic, with two abrupt interfaces on SiGe₃(001), and has no native oxide, interlayer, hydrogen or fixed charge. The insulator has just enough extra anions to take the electrons of the faces' cut bonds. The channel is an unstrained, ordered cell of eight atoms, and not a random alloy. The insulator was melted and quenched between the faces by the learned potential PET-MAD, with every mass set to 25 u, under restraints that keep the channel whole, its back bonds free of anions, the anions apart and the film unpolarised. Then r²SCAN relaxed it for up to about eight steps at one k-point, with the channel's inner planes held, and lined up the two sides by the potentials at their atoms. The insulator's edges are medians over 5 cells of the glass alone, which PET-MAD quenched and r²SCAN relaxed. They are from PBE0 with 1/ε∞ of exact exchange, in one snapshot of PET-MAD's zero-point and 300 K vibrations. The channel's edges are HSE06's at r²SCAN's lattice, with the valence edge raised as spin–orbit coupling raises r²SCAN's. The code is our DFT code, but for the channel's lattice and spin–orbit shift and the glass's ε∞, which are VASP's.", "check_against_measurements": {"summary": "This method failed its check, against internal photoemission from one group on 12 channels and photoemission from seven groups on silicon. Between channels, a change in the insulator's conduction edge over the channel's valence edge was 0.68 eV off (root mean square), where 0.5 was allowed and predicting no change gives 0.70. A change of insulator was 0.69 eV off for electrons, against 0.64, and 0.87 for holes, against 0.92. Without silica, both were about twice as far off as predicting no change. Against internal photoemission, the conduction edges of insulators other than silica lay 0.5 eV too low on silicon, on average, and 0.5 eV too high on germanium. Barriers for holes were 0.7 eV too high on average, and Al₂O₃'s and HfO₂'s on silicon 0.9 to 2.3 eV too high. Nine of the alloy channels weren't compared, SiGe among them. The channel's gap, which the barrier for electrons subtracts, is unchecked, as are the density, the permittivity and the bonds.", "properties": {}}, "caveats": ["The potential feels no long-range field, and it sets where the ions near the interface end up, and so the interface's dipole. Melting eight pairs again in r²SCAN moved their mean barriers by up to 0.7 eV, and the standard errors leave that out.", "A stack has a gap if r²SCAN gives it over 0.3 eV at its one k-point. The others are averaged in, and the mean is unsound if they are the majority.", "By our own rule, a cell is partly crystallised if its cations' strongest Bragg peak is over half a perfect crystal's. Glassy ones have 0.15 to 0.4 of it, and some lie between.", "The hybrid's gaps of these glasses can miss those of real films by about 2 eV either way. Silica's is 9.9 eV against a measured 8.9 (Afanas'ev and Stesmans, 2000)."], "this_stack": {"electron_barrier_ev": null, "hole_barrier_ev": null, "r2scan_gap_at_one_k_point_ev": 0.03}, "mean_of_all_stacks": {"electron_barrier_ev": null, "hole_barrier_ev": null, "percent_with_a_gap": 10.0}, "partly_crystallised": false, "strongest_bragg_peak_of_the_cations": 0.185, "mean_atom_of_the_channel_faces": {"bonds_to_insulator_anions": 1.688, "bonds_to_insulator_cations": 0.125, "bonds_along_the_face": 0.25, "share_with_under_four_bonds": 0.188}, "largest_force_left_ev_angstrom": 0.141, "quench_ps": 13.8, "structure_from_learned_potential": {"lattice_angstrom": [[11.229, 0.0, 0.0], [0.0, 11.229, 0.0], [0.0, 0.0, 31.466]], "sites_fractional": [["Ge", 0.0456, 0.027, 0.4637], ["Ge", 0.2282, 0.2163, 0.4336], ["Ge", 0.982, 0.449, 0.4392], ["Ge", 0.2558, 0.7895, 0.4599], ["Ge", 0.4731, 0.9882, 0.457], ["Ge", 0.8152, 0.2867, 0.4374], ["Ge", 0.4998, 0.4702, 0.4369], ["Ge", 0.6491, 0.7034, 0.4749], ["Ge", 0.377, 0.1006, 0.3974], ["Ge", 0.3251, 0.5965, 0.4225], ["Ge", 0.8878, 0.103, 0.4058], ["Ge", 0.8812, 0.6061, 0.3988], ["Si", 0.1268, 0.3661, 0.3947], ["Si", 0.1291, 0.8888, 0.4079], ["Si", 0.6422, 0.3602, 0.3973], ["Si", 0.6102, 0.8567, 0.4123], ["Si", 0.2418, 0.9916, 0.3557], ["Si", 0.246, 0.499, 0.358], ["Si", 0.7435, 0.9863, 0.3635], ["Si", 0.7442, 0.4982, 0.355], ["Ge", 0.9958, 0.2377, 0.3563], ["Ge", 0.0058, 0.7567, 0.3616], ["Ge", 0.5008, 0.2437, 0.357], ["Ge", 0.4838, 0.7375, 0.3633], ["Ge", 0.1264, 0.1236, 0.3123], ["Ge", 0.3736, 0.3764, 0.3123], ["Ge", 0.1264, 0.6236, 0.3123], ["Ge", 0.3736, 0.8764, 0.3123], ["Ge", 0.6264, 0.1236, 0.3123], ["Ge", 0.8736, 0.3764, 0.3123], ["Ge", 0.6264, 0.6236, 0.3123], ["Ge", 0.8736, 0.8764, 0.3123], ["Ge", 0.0014, 0.9986, 0.2667], ["Ge", 0.2486, 0.2514, 0.2667], ["Ge", 0.0014, 0.4986, 0.2667], ["Ge", 0.2486, 0.7514, 0.2667], ["Ge", 0.5014, 0.9986, 0.2667], ["Ge", 0.7486, 0.2514, 0.2667], ["Ge", 0.5014, 0.4986, 0.2667], ["Ge", 0.7486, 0.7514, 0.2667], ["Ge", 0.3736, 0.1236, 0.222], ["Ge", 0.3736, 0.6236, 0.222], ["Ge", 0.8736, 0.1236, 0.222], ["Ge", 0.8736, 0.6236, 0.222], ["Si", 0.1264, 0.3764, 0.222], ["Si", 0.1264, 0.8764, 0.222], ["Si", 0.6264, 0.3764, 0.222], ["Si", 0.6264, 0.8764, 0.222], ["Si", 0.2486, 0.9986, 0.1784], ["Si", 0.2486, 0.4986, 0.1784], ["Si", 0.7486, 0.9986, 0.1784], ["Si", 0.7486, 0.4986, 0.1784], ["Ge", 0.0014, 0.2514, 0.1784], ["Ge", 0.0014, 0.7514, 0.1784], ["Ge", 0.5014, 0.2514, 0.1784], ["Ge", 0.5014, 0.7514, 0.1784], ["Ge", 0.1264, 0.1236, 0.1338], ["Ge", 0.3736, 0.3764, 0.1338], ["Ge", 0.1264, 0.6236, 0.1338], ["Ge", 0.3736, 0.8764, 0.1338], ["Ge", 0.6264, 0.1236, 0.1338], ["Ge", 0.8736, 0.3764, 0.1338], ["Ge", 0.6264, 0.6236, 0.1338], ["Ge", 0.8736, 0.8764, 0.1338], ["Ge", 0.0084, 0.9981, 0.0857], ["Ge", 0.257, 0.2383, 0.0878], ["Ge", 0.0077, 0.5027, 0.0882], ["Ge", 0.2452, 0.7537, 0.0829], ["Ge", 0.4978, 0.0053, 0.0889], ["Ge", 0.7484, 0.2507, 0.0908], ["Ge", 0.4952, 0.5101, 0.0894], ["Ge", 0.7512, 0.7478, 0.0904], ["Ge", 0.3906, 0.1294, 0.0366], ["Ge", 0.3788, 0.6284, 0.0371], ["Ge", 0.8787, 0.1331, 0.0465], ["Ge", 0.8835, 0.637, 0.0437], ["Si", 0.1415, 0.3751, 0.0485], ["Si", 0.1478, 0.9008, 0.0342], ["Si", 0.6281, 0.3858, 0.0523], ["Si", 0.625, 0.8755, 0.052], ["Si", 0.318, 0.009, 0.9772], ["Si", 0.3004, 0.4463, 0.0048], ["Si", 0.7507, 0.9944, 0.0131], ["Si", 0.7647, 0.4881, 0.0106], ["Ge", 0.9861, 0.2874, 0.0042], ["Ge", 0.9716, 0.8069, 0.0019], ["Ge", 0.4914, 0.306, 0.0019], ["Ge", 0.5006, 0.7864, 0.9984], ["O", 0.9783, 0.6625, 0.6276], ["N", 0.9236, 0.2924, 0.87], ["Si", 0.9935, 0.436, 0.8568], ["Si", 0.12, 0.9971, 0.5651], ["N", 0.6139, 0.7925, 0.5239], ["O", 0.8069, 0.2338, 0.4901], ["N", 0.6717, 0.0454, 0.9706], ["N", 0.1944, 0.537, 0.5616], ["N", 0.8335, 0.1367, 0.9294], ["N", 0.3043, 0.5228, 0.8717], ["Si", 0.1239, 0.6315, 0.7747], ["N", 0.9425, 0.1367, 0.7228], ["Si", 0.0426, 0.7818, 0.7251], ["Si", 0.2199, 0.8914, 0.7821], ["Si", 0.6915, 0.7038, 0.7854], ["N", 0.3976, 0.3639, 0.6843], ["Si", 0.0455, 0.8135, 0.5333], ["Si", 0.3216, 0.4059, 0.5039], ["N", 0.144, 0.1479, 0.4734], ["N", 0.7761, 0.2895, 0.5727], ["N", 0.7059, 0.0666, 0.5445], ["N", 0.5578, 0.754, 0.7658], ["Si", 0.5849, 0.0002, 0.6963], ["Si", 0.8923, 0.539, 0.7331], ["N", 0.812, 0.3063, 0.802], ["N", 0.9135, 0.3862, 0.7361], ["N", 0.8148, 0.7845, 0.6701], ["N", 0.2814, 0.0941, 0.9386], ["Si", 0.3167, 0.3721, 0.8612], ["O", 0.3794, 0.719, 0.9068], ["Si", 0.3876, 0.0448, 0.5523], ["Si", 0.507, 0.7336, 0.7113], ["O", 0.832, 0.4865, 0.6113], ["N", 0.7388, 0.7614, 0.8279], ["O", 0.4678, 0.6635, 0.8333], ["N", 0.5061, 0.1726, 0.8118], ["Si", 0.1579, 0.3851, 0.5707], ["Si", 0.1586, 0.5864, 0.5075], ["N", 0.0738, 0.4924, 0.8973], ["N", 0.1658, 0.7695, 0.7557], ["N", 0.3521, 0.165, 0.748], ["N", 0.5431, 0.5419, 0.9082], ["O", 0.6332, 0.5104, 0.5639], ["Si", 0.0054, 0.0364, 0.7563], ["Si", 0.4288, 0.6088, 0.8787], ["N", 0.1231, 0.1181, 0.5997], ["N", 0.6631, 0.3362, 0.8726], ["Si", 0.6466, 0.2503, 0.6559], ["O", 0.3656, 0.7203, 0.6987], ["O", 0.6625, 0.1445, 0.6217], ["N", 0.6018, 0.1117, 0.8913], ["N", 0.0971, 0.6442, 0.8283], ["N", 0.7426, 0.0021, 0.6941], ["N", 0.265, 0.5236, 0.4767], ["N", 0.5933, 0.2966, 0.9525], ["O", 0.9438, 0.7948, 0.876], ["Si", 0.7998, 0.7785, 0.8743], ["N", 0.5784, 0.5468, 0.4827], ["N", 0.9945, 0.1067, 0.8061], ["Si", 0.1764, 0.37, 0.779], ["Si", 0.4905, 0.4749, 0.6645], ["N", 0.5395, 0.1534, 0.6839], ["Si", 0.6353, 0.9268, 0.5536], ["Si", 0.9502, 0.251, 0.8142], ["Si", 0.0006, 0.2076, 0.6117], ["N", 0.4402, 0.1003, 0.505], ["O", 0.2181, 0.4573, 0.962], ["Si", 0.1368, 0.3815, 0.9282], ["O", 0.0615, 0.8245, 0.6762], ["N", 0.0125, 0.3376, 0.5788], ["N", 0.699, 0.6583, 0.6235], ["N", 0.578, 0.7644, 0.948], ["Si", 0.9993, 0.2803, 0.7103], ["N", 0.4824, 0.9294, 0.5638], ["Si", 0.7641, 0.3142, 0.748], ["Si", 0.7902, 0.3667, 0.8496], ["N", 0.5691, 0.8487, 0.6778], ["Si", 0.8995, 0.6055, 0.5068], ["Si", 0.1073, 0.0515, 0.839], ["O", 0.7653, 0.6721, 0.9079], ["N", 0.7117, 0.1667, 0.755], ["N", 0.3013, 0.33, 0.8088], ["Si", 0.8736, 0.3971, 0.5703], ["Si", 0.4682, 0.83, 0.9166], ["Si", 0.839, 0.8933, 0.7022], ["Si", 0.2851, 0.6402, 0.6652], ["N", 0.5159, 0.8778, 0.8668], ["N", 0.0717, 0.098, 0.8901], ["N", 0.8124, 0.5489, 0.6875], ["Si", 0.4576, 0.8053, 0.5318], ["N", 0.0556, 0.3661, 0.8133], ["Si", 0.7259, 0.2175, 0.5313], ["O", 0.3711, 0.1405, 0.5915], ["Si", 0.5538, 0.2257, 0.859], ["O", 0.8682, 0.3936, 0.9981], ["N", 0.2186, 0.3012, 0.8944], ["N", 0.9401, 0.897, 0.7414], ["Si", 0.6073, 0.0891, 0.7814], ["Si", 0.0733, 0.7809, 0.855], ["O", 0.5866, 0.1633, 0.4471], ["Si", 0.2177, 0.1396, 0.7249], ["Si", 0.7587, 0.0648, 0.5968], ["Si", 0.7961, 0.9879, 0.9384], ["O", 0.6528, 0.4037, 0.7382], ["O", 0.8058, 0.6549, 0.4708], ["N", 0.6092, 0.4039, 0.6419], ["N", 0.1367, 0.2725, 0.7371], ["Si", 0.6485, 0.6345, 0.9353], ["O", 0.1541, 0.7282, 0.8957], ["O", 0.2203, 0.7271, 0.6313], ["N", 0.2334, 0.333, 0.6157], ["N", 0.857, 0.9124, 0.9822], ["N", 0.2537, 0.1115, 0.8399], ["O", 0.8951, 0.1033, 0.6102], ["O", 0.3947, 0.694, 0.5569], ["O", 0.9336, 0.7211, 0.5357], ["Si", 0.2222, 0.1484, 0.8947], ["O", 0.2569, 0.9843, 0.5495], ["O", 0.0172, 0.267, 0.6591], ["N", 0.1596, 0.7396, 0.5065], ["O", 0.67, 0.0071, 0.8178], ["N", 0.3573, 0.8785, 0.7965], ["O", 0.86, 0.496, 0.8525], ["N", 0.758, 0.592, 0.7606], ["N", 0.1188, 0.9028, 0.8273], ["N", 0.4123, 0.3372, 0.4677], ["Si", 0.843, 0.6411, 0.646], ["N", 0.0358, 0.2808, 0.9489], ["Si", 0.5607, 0.3917, 0.9086], ["Si", 0.5042, 0.2213, 0.4823], ["N", 0.7701, 0.2619, 0.6861], ["Si", 0.3531, 0.185, 0.8019], ["N", 0.5519, 0.5874, 0.6977], ["O", 0.1994, 0.5103, 0.7695], ["Si", 0.0813, 0.7672, 0.6283], ["N", 0.0322, 0.9621, 0.5187], ["Si", 0.7936, 0.134, 0.7111], ["Si", 0.6828, 0.5342, 0.7168], ["N", 0.752, 0.9151, 0.8949], ["N", 0.0247, 0.5427, 0.4864], ["O", 0.5478, 0.9984, 0.7465], ["N", 0.449, 0.3212, 0.8802], ["N", 0.4161, 0.4524, 0.5445], ["N", 0.1988, 0.5285, 0.6815], ["N", 0.3821, 0.5467, 0.6306], ["Si", 0.9643, 0.1931, 0.91], ["Si", 0.2543, 0.179, 0.6201], ["N", 0.7124, 0.9136, 0.6019], ["N", 0.1573, 0.0151, 0.7503], ["O", 0.2196, 0.325, 0.5279], ["N", 0.0735, 0.8596, 0.5858], ["Si", 0.5585, 0.4565, 0.526], ["Si", 0.3495, 0.5638, 0.5738], ["Si", 0.6828, 0.8058, 0.6397], ["Si", 0.6338, 0.9753, 0.8665], ["Si", 0.6861, 0.5088, 0.6106], ["Si", 0.6708, 0.1668, 0.9366], ["N", 0.3913, 0.8497, 0.4846], ["O", 0.8483, 0.4939, 0.5327], ["N", 0.2775, 0.1495, 0.6738], ["N", 0.4068, 0.8926, 0.9651], ["Si", 0.4689, 0.8021, 0.8139], ["N", 0.0001, 0.6392, 0.7413], ["Si", 0.2741, 0.4237, 0.6566], ["N", 0.6787, 0.5634, 0.9799], ["Si", 0.1694, 0.5953, 0.8745], ["Si", 0.4062, 0.2125, 0.6979], ["O", 0.5935, 0.302, 0.5177]]}, "structure_after_r2scan": {"lattice_angstrom": [[11.229, 0.0, 0.0], [0.0, 11.229, 0.0], [0.0, 0.0, 31.466]], "sites_fractional": [["Ge", 0.0492, 0.0348, 0.4596], ["Ge", 0.2468, 0.2293, 0.4335], ["Ge", 0.9817, 0.4496, 0.4374], ["Ge", 0.2465, 0.7858, 0.4562], ["Ge", 0.4605, 0.9764, 0.4533], ["Ge", 0.8186, 0.294, 0.4368], ["Ge", 0.4981, 0.4845, 0.4311], ["Ge", 0.6443, 0.7071, 0.4711], ["Ge", 0.3742, 0.0988, 0.394], ["Ge", 0.3141, 0.5944, 0.4216], ["Ge", 0.8868, 0.11, 0.404], ["Ge", 0.8768, 0.5931, 0.3932], ["Si", 0.128, 0.3642, 0.3936], ["Si", 0.1235, 0.8874, 0.4051], ["Si", 0.6224, 0.3265, 0.4063], ["Si", 0.6076, 0.8581, 0.4088], ["Si", 0.238, 0.9895, 0.3544], ["Si", 0.2451, 0.4992, 0.3568], ["Si", 0.7448, 0.9879, 0.3628], ["Si", 0.7264, 0.4829, 0.3567], ["Ge", 0.9972, 0.2381, 0.3552], ["Ge", 0.9996, 0.7541, 0.3607], ["Ge", 0.4964, 0.2416, 0.354], ["Ge", 0.4805, 0.7355, 0.3619], ["Ge", 0.1264, 0.1236, 0.3123], ["Ge", 0.3736, 0.3764, 0.3123], ["Ge", 0.1264, 0.6236, 0.3123], ["Ge", 0.3736, 0.8764, 0.3123], ["Ge", 0.6264, 0.1236, 0.3123], ["Ge", 0.8736, 0.3764, 0.3123], ["Ge", 0.6264, 0.6236, 0.3123], ["Ge", 0.8736, 0.8764, 0.3123], ["Ge", 0.0014, 0.9986, 0.2667], ["Ge", 0.2486, 0.2514, 0.2667], ["Ge", 0.0014, 0.4986, 0.2667], ["Ge", 0.2486, 0.7514, 0.2667], ["Ge", 0.5014, 0.9986, 0.2667], ["Ge", 0.7486, 0.2514, 0.2667], ["Ge", 0.5014, 0.4986, 0.2667], ["Ge", 0.7486, 0.7514, 0.2667], ["Ge", 0.3736, 0.1236, 0.222], ["Ge", 0.3736, 0.6236, 0.222], ["Ge", 0.8736, 0.1236, 0.222], ["Ge", 0.8736, 0.6236, 0.222], ["Si", 0.1264, 0.3764, 0.222], ["Si", 0.1264, 0.8764, 0.222], ["Si", 0.6264, 0.3764, 0.222], ["Si", 0.6264, 0.8764, 0.222], ["Si", 0.2486, 0.9986, 0.1784], ["Si", 0.2486, 0.4986, 0.1784], ["Si", 0.7486, 0.9986, 0.1784], ["Si", 0.7486, 0.4986, 0.1784], ["Ge", 0.0014, 0.2514, 0.1784], ["Ge", 0.0014, 0.7514, 0.1784], ["Ge", 0.5014, 0.2514, 0.1784], ["Ge", 0.5014, 0.7514, 0.1784], ["Ge", 0.1264, 0.1236, 0.1338], ["Ge", 0.3736, 0.3764, 0.1338], ["Ge", 0.1264, 0.6236, 0.1338], ["Ge", 0.3736, 0.8764, 0.1338], ["Ge", 0.6264, 0.1236, 0.1338], ["Ge", 0.8736, 0.3764, 0.1338], ["Ge", 0.6264, 0.6236, 0.1338], ["Ge", 0.8736, 0.8764, 0.1338], ["Ge", 0.0019, 0.0015, 0.0853], ["Ge", 0.2539, 0.2406, 0.0868], ["Ge", 0.0049, 0.5056, 0.0877], ["Ge", 0.2424, 0.7556, 0.0828], ["Ge", 0.4958, 0.0066, 0.0883], ["Ge", 0.7456, 0.2541, 0.0904], ["Ge", 0.4937, 0.5124, 0.0885], ["Ge", 0.7486, 0.7505, 0.0897], ["Ge", 0.3891, 0.1318, 0.0349], ["Ge", 0.3757, 0.6323, 0.0354], ["Ge", 0.8729, 0.1364, 0.0444], ["Ge", 0.8781, 0.6372, 0.0423], ["Si", 0.1371, 0.3776, 0.047], ["Si", 0.1453, 0.9061, 0.0341], ["Si", 0.6269, 0.3892, 0.0507], ["Si", 0.6219, 0.8775, 0.0498], ["Si", 0.3204, 0.0184, 0.9733], ["Si", 0.2959, 0.4501, 0.0031], ["Si", 0.7448, 0.9981, 0.0103], ["Si", 0.761, 0.4887, 0.0067], ["Ge", 0.9828, 0.2901, 0.0022], ["Ge", 0.9632, 0.8193, 0.0062], ["Ge", 0.4891, 0.3103, 0.0003], ["Ge", 0.4974, 0.7912, 0.9952], ["O", 0.9646, 0.6712, 0.6224], ["N", 0.9191, 0.2973, 0.8679], ["Si", 0.9883, 0.4414, 0.8548], ["Si", 0.113, 0.0023, 0.561], ["N", 0.6066, 0.7973, 0.5193], ["O", 0.7942, 0.2231, 0.4859], ["N", 0.6668, 0.0468, 0.9671], ["N", 0.1848, 0.5408, 0.5583], ["N", 0.827, 0.1401, 0.9257], ["N", 0.2963, 0.5293, 0.8674], ["Si", 0.1153, 0.6361, 0.7712], ["N", 0.9333, 0.141, 0.7189], ["Si", 0.0328, 0.7879, 0.7223], ["Si", 0.2114, 0.8966, 0.7783], ["Si", 0.6798, 0.7066, 0.7825], ["N", 0.387, 0.369, 0.6803], ["Si", 0.0359, 0.8202, 0.5292], ["Si", 0.3025, 0.4059, 0.5026], ["N", 0.16, 0.1425, 0.4688], ["N", 0.7602, 0.2966, 0.5671], ["N", 0.6957, 0.0674, 0.5407], ["N", 0.5476, 0.7579, 0.762], ["Si", 0.5754, 0.0072, 0.6938], ["Si", 0.8826, 0.5438, 0.73], ["N", 0.8039, 0.3099, 0.8012], ["N", 0.9008, 0.3893, 0.7328], ["N", 0.8042, 0.7933, 0.6673], ["N", 0.2821, 0.1009, 0.9341], ["Si", 0.3093, 0.3779, 0.8578], ["O", 0.3726, 0.7258, 0.903], ["Si", 0.3811, 0.0465, 0.5486], ["Si", 0.4962, 0.7383, 0.7084], ["O", 0.8185, 0.4912, 0.6067], ["N", 0.7292, 0.7717, 0.8232], ["O", 0.459, 0.6699, 0.8297], ["N", 0.4999, 0.1807, 0.8082], ["Si", 0.1423, 0.3905, 0.5694], ["Si", 0.1487, 0.5903, 0.5054], ["N", 0.069, 0.4979, 0.8951], ["N", 0.1578, 0.7741, 0.7518], ["N", 0.3436, 0.1709, 0.7444], ["N", 0.5344, 0.547, 0.9039], ["O", 0.6198, 0.5202, 0.5606], ["Si", 0.9969, 0.0426, 0.7533], ["Si", 0.4204, 0.6144, 0.8753], ["N", 0.1134, 0.1239, 0.5951], ["N", 0.6553, 0.3425, 0.87], ["Si", 0.6359, 0.2544, 0.6511], ["O", 0.356, 0.7246, 0.6937], ["O", 0.6443, 0.1515, 0.6148], ["N", 0.5962, 0.1174, 0.8878], ["N", 0.0899, 0.6485, 0.8247], ["N", 0.7323, 0.0092, 0.6901], ["N", 0.2516, 0.5236, 0.4736], ["N", 0.5845, 0.2991, 0.9494], ["O", 0.9353, 0.7997, 0.8706], ["Si", 0.7913, 0.7842, 0.87], ["N", 0.5697, 0.552, 0.479], ["N", 0.989, 0.113, 0.8029], ["Si", 0.1684, 0.3753, 0.7763], ["Si", 0.4806, 0.48, 0.6615], ["N", 0.5289, 0.1579, 0.6793], ["Si", 0.6267, 0.9288, 0.5508], ["Si", 0.9445, 0.2563, 0.8126], ["Si", 0.9895, 0.2116, 0.6093], ["N", 0.4452, 0.0939, 0.4996], ["O", 0.2181, 0.4591, 0.9591], ["Si", 0.1327, 0.3857, 0.9259], ["O", 0.0513, 0.828, 0.6728], ["N", 0.9975, 0.3419, 0.576], ["N", 0.6894, 0.6662, 0.6201], ["N", 0.573, 0.7658, 0.9444], ["Si", 0.99, 0.2838, 0.7078], ["N", 0.4727, 0.9293, 0.5597], ["Si", 0.7567, 0.3216, 0.7489], ["Si", 0.785, 0.371, 0.8491], ["N", 0.5573, 0.8552, 0.6748], ["Si", 0.89, 0.6094, 0.5027], ["Si", 0.1004, 0.0557, 0.8363], ["O", 0.755, 0.6758, 0.9018], ["N", 0.7029, 0.1763, 0.7502], ["N", 0.2943, 0.3357, 0.8051], ["Si", 0.8592, 0.4024, 0.5672], ["Si", 0.4637, 0.8343, 0.9135], ["Si", 0.8267, 0.9003, 0.7006], ["Si", 0.2739, 0.6451, 0.6609], ["N", 0.5088, 0.8846, 0.8631], ["N", 0.0663, 0.1024, 0.8871], ["N", 0.8035, 0.5544, 0.6838], ["Si", 0.4504, 0.8056, 0.5281], ["N", 0.0473, 0.3731, 0.8101], ["Si", 0.7154, 0.2165, 0.5278], ["O", 0.3604, 0.1462, 0.586], ["Si", 0.5467, 0.2317, 0.8563], ["O", 0.8642, 0.3944, 0.9941], ["N", 0.21, 0.3067, 0.8902], ["N", 0.932, 0.9032, 0.7381], ["Si", 0.6023, 0.0976, 0.7786], ["Si", 0.0656, 0.7857, 0.851], ["O", 0.5762, 0.2106, 0.44], ["Si", 0.2088, 0.1453, 0.7218], ["Si", 0.7456, 0.0692, 0.5941], ["Si", 0.7912, 0.9906, 0.9356], ["O", 0.6458, 0.4066, 0.7339], ["O", 0.7992, 0.6527, 0.4644], ["N", 0.5965, 0.4088, 0.6373], ["N", 0.1285, 0.2789, 0.7336], ["Si", 0.6424, 0.6362, 0.931], ["O", 0.1473, 0.7356, 0.8916], ["O", 0.2094, 0.732, 0.6265], ["N", 0.2238, 0.3377, 0.6122], ["N", 0.8526, 0.9159, 0.9793], ["N", 0.2465, 0.1163, 0.8362], ["O", 0.8827, 0.1094, 0.6057], ["O", 0.3856, 0.6934, 0.5514], ["O", 0.9215, 0.7297, 0.5292], ["Si", 0.2164, 0.1541, 0.8914], ["O", 0.2495, 0.9894, 0.5436], ["O", 0.0109, 0.2702, 0.6562], ["N", 0.1483, 0.7431, 0.5021], ["O", 0.6659, 0.0157, 0.8146], ["N", 0.3505, 0.8839, 0.7914], ["O", 0.8541, 0.5006, 0.8504], ["N", 0.7482, 0.5969, 0.7569], ["N", 0.1108, 0.9075, 0.8229], ["N", 0.3741, 0.3195, 0.4658], ["Si", 0.8322, 0.6519, 0.6441], ["N", 0.0328, 0.2834, 0.9466], ["Si", 0.5526, 0.3967, 0.9062], ["Si", 0.4873, 0.2268, 0.4802], ["N", 0.7642, 0.2629, 0.677], ["Si", 0.3461, 0.1906, 0.7987], ["N", 0.5432, 0.5927, 0.6938], ["O", 0.1899, 0.5149, 0.7642], ["Si", 0.0702, 0.7733, 0.625], ["N", 0.0269, 0.9684, 0.5138], ["Si", 0.7842, 0.1434, 0.7063], ["Si", 0.6734, 0.5384, 0.7136], ["N", 0.7464, 0.9203, 0.8912], ["N", 0.0162, 0.5483, 0.483], ["O", 0.542, 0.0067, 0.7439], ["N", 0.4418, 0.3279, 0.8765], ["N", 0.404, 0.4548, 0.5399], ["N", 0.1846, 0.5344, 0.6756], ["N", 0.3732, 0.5517, 0.6265], ["Si", 0.9592, 0.1969, 0.9083], ["Si", 0.2451, 0.1836, 0.6166], ["N", 0.7017, 0.918, 0.5989], ["N", 0.1487, 0.0197, 0.7458], ["O", 0.1975, 0.3294, 0.5259], ["N", 0.0641, 0.865, 0.5813], ["Si", 0.5475, 0.4628, 0.5232], ["Si", 0.3394, 0.5658, 0.5711], ["Si", 0.6712, 0.8123, 0.6379], ["Si", 0.6281, 0.9818, 0.8633], ["Si", 0.6743, 0.5164, 0.6078], ["Si", 0.6639, 0.1698, 0.9339], ["N", 0.3852, 0.8452, 0.4795], ["O", 0.8373, 0.4981, 0.5281], ["N", 0.269, 0.1542, 0.6699], ["N", 0.406, 0.8995, 0.9614], ["Si", 0.4612, 0.8085, 0.8111], ["N", 0.9916, 0.6437, 0.7372], ["Si", 0.2626, 0.427, 0.654], ["N", 0.6793, 0.5555, 0.9722], ["Si", 0.1619, 0.6013, 0.8717], ["Si", 0.3973, 0.2175, 0.6948], ["O", 0.5767, 0.3087, 0.5131]]}, "definitions": "The barrier for holes is the channel's valence edge less the insulator's, and that for electrons is the insulator's conduction edge less the channel's. By our own rule, the glass's valence edge passes over one filled level for every 20 anions, which in oxides usually puts it 0.2 to 0.7 eV under the highest, and with nitrogen can put it further. Its conduction edge passes over up to as many empty levels that are spread over fewer than ten atoms.", "notes_on_the_results": {"why_null": "Most of this design's stacks have no gap, so charge can cross their interfaces and pin the line-up. The mean barriers are left null, as are those of each stack with no gap."}, "run_times": ["r²SCAN and HSE06 on the channel's crystal in our DFT code (8 atoms): 227 s on 16 vCPUs (AMD EPYC).", "melt, quench and vibrations of the glass with PET-MAD, 6 runs (129 atoms): 2,822 to 3,154 s each on 4 vCPUs (AMD EPYC).", "r²SCAN relaxation of the glass in our DFT code, 5 runs (129 atoms): 83 to 142 s each on 16 vCPUs (AMD EPYC, Intel Xeon).", "levels of the glass in our DFT code, once with HSE06 and twice with dielectric-dependent PBE0, 5 runs (129 atoms): 141 to 441 s each on 16 vCPUs (AMD EPYC, Intel Xeon).", "r²SCAN relaxation of the glass in our DFT code, with no result: 363 s on 16 vCPUs (Intel Xeon).", "melt and quench of the insulator on the channel with PET-MAD, 10 runs (256 atoms): 1,129 to 1,578 s each on 16 vCPUs (AMD EPYC, Intel Xeon).", "r²SCAN relaxation of the stack in our DFT code, 10 runs (256 atoms): 159 to 475 s each on 16 vCPUs (AMD EPYC, Intel Xeon)."]}